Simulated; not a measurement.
{"formula": "SrPtIn6", "space_group": "P4/mmm", "property": "electron–phonon coupling and superconductivity", "method": {"name": "Harmonic phonons and their coupling to the electrons by linear response in PBEsol, with spin–orbit coupling, and then the isotropic Eliashberg equations, with an assumed μ* of 0.13, the conventional value (arXiv:cond-mat/9604124), which we take at the phonons' root mean square energy", "program": "dft", "known_error": "In our tests on 11 heavy superconductors it gave 0.4 to 3.4 times the measured transition temperatures, and typically 0.8 times."}, "notes": ["The mesh of phonons stands for a supercell 13 Å wide. The electrons' smearing of 0.4 eV, with which the phonons were calculated, can hide a weak charge-density wave. For the sums over the Fermi surface, the phonons and their coupling were interpolated onto a much denser mesh.", "A transition temperature of zero means that none was found down to 0.1 K.", "Our own script gets the gap at 0 K, which is Δ and not 2Δ, from the isotropic transition by Mitrović's fit, the coherence length from that gap, and the penetration depth from λ and the plasma energy, as means over directions for a crystal without defects.", "It's in PBEsol since we don't run r²SCAN's linear response with spin–orbit coupling."], "caution": "Some of these results are doubtful; see the notes after them.", "values": {"electron_phonon_coupling_lambda": 0.39, "lambda_by_the_element_that_moves": {"Sr": 0.06, "Pt": 0.05, "In": 0.28}, "three_lowest_branches_share_of_lambda_percent": 29, "most_strongly_coupled_share_of_the_zone_that_gives_half_of_lambda_percent": 37, "superconducting_temperature_K": 0.11, "superconducting_temperature_at_other_mu_star_K": {"0.10": 0.27, "0.16": 0}, "superconducting_temperature_anisotropic_K": 0.11, "superconducting_temperature_by_mcmillans_formula_K": 0.14, "superconducting_temperature_by_allen_and_dynes_formula_K": 0.14, "superconducting_gap_meV": 0.017, "london_penetration_depth_nm": 49, "coherence_length_nm": 7600, "sommerfeld_coefficient_with_phonon_enhancement_mJ_per_K2_per_mol_of_formula_units": 8.2, "states_of_both_spins_at_fermi_level_per_eV_per_atom": 0.31, "plasma_energy_eV": 4.7, "root_mean_square_fermi_speed_1e6_m_per_s": 0.83, "coupling_weighted_logarithmic_mean_phonon_energy_meV": 7.8, "coupling_weighted_root_mean_square_phonon_energy_meV": 11, "lambda_times_mean_square_phonon_energy_meV2": 46, "phonon_energy_below_which_half_of_lambda_lies_meV": 8.1, "highest_phonon_energy_meV": 24}, "structure": {"cell": {"a": 4.709, "c": 9.338}, "sites": [["Sr", "1a", 0, 0, 0], ["Pt", "1b", 0, 0, 0.5], ["In", "2h", 0.5, 0.5, 0.1478], ["In", "4i", 0, 0.5, 0.3371]], "relaxed_in": "r²SCAN", "starting_structure": "a calculated one from the Open Quantum Materials Database"}, "ground_state": {"method": "r²SCAN", "program": "dft", "energy_above_hull_meV_per_atom": 5, "magnetic_order": "none"}, "notes_on_the_results": {"notes": ["The values aren't for the structure given, but for the one to which it relaxes again in PBEsol without spin–orbit coupling, where its volume is 2.2% smaller.", "The anisotropic transition temperature is from equations that let the gap vary over the Fermi surface, and follow the density of states away from the Fermi level. At a quarter of that temperature, the middle 90% of the states at the Fermi level have gaps of 0.013 to 0.020 meV, a spread of 41% of their mean. With a transition under 1 K, that spread is unsure, and isn't among the values.", "With an eighth of the points on the mesh for the Fermi surface, λ comes out within 1%, and the transition within 0.1 K. The full mesh's density of states is within 3% of the converged one. The phonons' own mesh wasn't refined. At q = (0, 0, 0.5), q = (0.5, 0, 0.5) and q = (0.5, 0.5, 0.5) in the reciprocal axes of the cell that is given, where a distortion would double the primitive cell, the phonons are merely interpolated, so an instability there could be missed."]}, "run_times": {"this_property": ["PBEsol single point, 2 runs (8 atoms): 8 s (75 k-points) and 26 s (432 k-points) on 4 vCPUs (Intel Xeon).", "PBEsol relaxation (8 atoms, 192 k-points, 5 steps): 19 s on 4 vCPUs (Intel Xeon).", "PBEsol+SOC DFPT electron–phonon coupling with its ground state, Boltzmann resistivity and Eliashberg equations (8 atoms, 216 k-points, 8-point q-mesh, 4,096-point fine k- and q-mesh): 2.1 h on 60 vCPUs (Intel Xeon).", "Together these used 125 vCPU-hours."]}}